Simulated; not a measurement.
{"formula": "HgSnSe", "space_group": "R3m", "property": "band gap", "method": {"name": "HSE06, without phonons or spin–orbit coupling, but for the values that name the coupling", "program": "dft", "known_error": "In our tests on 150 semiconductors to which it gave 1 to 4 eV, HSE06 missed the measured gap by 0.3 eV on average, and was up to about 1 eV too narrow in ionic ones."}, "notes": ["HSE06's band edges were sought on its k-mesh, at points where the ground state's bands lie at or near their edges, and where its own levels pointed to a narrower gap. So a place that symmetry doesn't fix is usually taken from those bands, and is only rough.", "The change that spin–orbit coupling makes to the gap is from HSE06 made self-consistent with it.", "Coordinates of k are in the reciprocal axes of the conventional cell."], "structure": {"cell": {"a": 3.761, "c": 25.84}, "sites": [["Hg", "3a", 0, 0, 0], ["Sn", "3a", 0, 0, 0.1428], ["Se", "3a", 0, 0, 0.8714]], "relaxed_in": "r²SCAN+rVV10", "starting_structure": "a calculated one from the Alexandria database"}, "values": {"band_gap_eV": 1.58, "gap_type": "indirect", "valence_top_at": "near k = (0.34, 0.31, 0.5)", "conduction_bottom_at": "zone-boundary point k = (0, 0.5, 1)", "least_direct_gap_eV": 1.79, "least_direct_gap_at": "near k = (0.33, 0.33, 0)", "band_gap_with_spin_orbit_eV": 1.54, "least_direct_gap_with_spin_orbit_eV": 1.74}, "ground_state": {"method": "r²SCAN+rVV10", "program": "dft", "energy_above_hull_meV_per_atom": 193, "band_gap_eV": 1.43, "band_gap_with_spin_orbit_eV": 1.38, "magnetic_order": "none"}, "notes_on_the_results": {"notes": ["The remaining notes are on the crystal's structure and ground state.", "Another structure of this formula, one from Alexandria in space group Cmme, lies 150 meV per atom below the crystal."]}, "run_times": {"this_property": ["HSE06 single point with band energies, 2 runs (3 atoms): 11 s (49 k-points, bands at 3 k-points) and 25 s (196 k-points, bands at 7 k-points) on 16 vCPUs (AMD EPYC).", "HSE06+SOC single point with band energies (3 atoms, 49 k-points, bands at 3 k-points): 60 s on 16 vCPUs (AMD EPYC).", "Together these used 26 vCPU-minutes."]}}